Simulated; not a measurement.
{"formula": "RbPaS3", "space_group": "Pm-3m", "property": "point defect", "of": {"defect": "interstitial H"}, "method": {"name": "r²SCAN+rVV10 supercell at one k-point, searched from several starting structures in PBEsol, corrected for its size, and set against HSE06's band edges", "program": "VASP 6.6.1, with our DFT code for the band edges and the permittivity, and pydefect 0.10.1 for the correction"}, "notes": ["Charges from +1 to −1 were calculated, in a supercell of 50 atoms whose images lie 11.7 Å apart. There, at one mean-value k-point, away from Γ, VASP relaxed ten defect structures with PBEsol, and then, with r²SCAN+rVV10, the best at each charge that the defect held. A relaxation stops, often at its first step in the second functional, once it is predicted to gain under 4 meV more in the first or 8 meV in the second, and that gain is counted. One that runs out of steps may have up to 50 meV left. The size correction (after Kumagai and Oba) uses a static permittivity of 26.", "H₂ is taken as no richer than at 1000 K and 1 bar, and all else is at 0 K. Steam and hydrogen's other gaseous compounds are counted only as solids at 0 K, so in a crystal that hydrogen reduces easily the true formation energy is higher.", "The remaining notes are on the crystal's structure and ground state.", "Few compounds of Pa have been made, so a missing competing phase is likelier than usual.", "The gap in r²SCAN+rVV10 is typically 20 to 30% too narrow, by our tests.", "With spin–orbit coupling a gap in r²SCAN+rVV10 is usually too narrow, so it needn't be nearer the real one than the gap without."], "caution": "Some of these results are doubtful; see the notes after them.", "values": {"host_band_gap_eV": 2.12, "stable_charges": [1, 0, -1], "transition_levels": [{"charges": "+1/0", "above_valence_band_eV": 1.61, "below_conduction_band_eV": 0.51}, {"charges": "0/-1", "above_valence_band_eV": 1.64, "below_conduction_band_eV": 0.49}], "formation_energy_with_fermi_level_at_valence_band_top_eV": {"+1": 0.18, "0": 1.79, "-1": 3.43}, "formation_energy_with_fermi_level_in_mid_gap_eV": 1.24, "growth_for_these_energies": {"favours_the_defect": "most", "chemical_potentials_from_elements_at_0_K_eV": {"H": -0.71}, "in_equilibrium_with": ["H₂ gas at 1000 K and 1 bar"]}, "unpaired_electrons": {"+1": 0, "0": 1, "-1": 0}, "capture_of_a_carrier": {"charge_before": 0, "captures": "hole", "zero_phonon_line_eV": 1.61, "relaxation_energy_eV": 0.31, "mean_phonon_energy_meV": 58, "huang_rhys_factor": 5.3, "classical_barrier_to_nonradiative_capture_eV": 1.38, "emission_peak_if_radiative_eV": 1.3, "emission_width_at_300_K_eV": 0.35}}, "structure": {"cell": {"a": 5.238}, "sites": [["Rb", "1a", 0, 0, 0], ["Pa", "1b", 0.5, 0.5, 0.5], ["S", "3c", 0, 0.5, 0.5]], "relaxed_in": "r²SCAN+rVV10", "starting_structure": "a calculated one from the Open Quantum Materials Database"}, "ground_state": {"method": "r²SCAN+rVV10", "program": "our DFT code", "energy_above_hull_meV_per_atom": 0, "magnetic_order": "none"}, "notes_on_the_results": {"notes": ["Aligned by the mean electrostatic potential, HSE06's valence-band top lies 0.27 eV below r²SCAN+rVV10's, and its conduction-band bottom 0.33 eV above r²SCAN+rVV10's, whose gap is 1.52 eV with the supercell's settings. These values leave out spin–orbit coupling, which narrows the ground state's gap by 0.28 eV. Unless it is said below, a deep level stays put while those edges move, so its depth changes by that edge's shift.", "At a charge of +1, it has 1 S at 1.34 Å. At a charge of 0, with one unpaired electron and 83% of the atoms' spin on three Pa, it has 1 S at 1.38 Å. At a charge of −1, it has 1 Pa at 1.96 Å, 2 S at 2.39 Å and 1 Rb at 2.59 Å.", "At a charge of 0 the defect can capture a hole from the valence-band top, which frees 1.61 eV. The atoms then move, by 1.5 amu^½ Å in mass-weighted distance, and give 0.31 eV to phonons, so the emission peaks at 1.30 eV. Of that relaxation, 0.14 eV is the correction for the cell's size, mostly for the ions' polarisation beyond it. The motion and its forces are only those within the cell. By the forces that set off that motion, the phonons' mean energy is 58 meV, and so the Huang–Rhys factor is 5.3. That makes the band 0.32 eV wide at half its height in the cold, and 0.35 eV at 300 K. The two states' parabolas cross 1.4 eV up, which is the classical barrier to capture without light. Any error in HSE06's gap passes into these energies. Stiff modes rule the phonons' mean energy, so the Huang–Rhys factor is a lower bound. In our tests in GaN, this method's emission peaks were 0.15 to 0.9 eV too low.", "Much of the conduction-band bottom lies on Pa, whose 5f levels r²SCAN+rVV10 misplaces, so the defect's levels are less sure than usual.", "The charge 0 is stable by only 0.01 eV, which is within this method's error, so it may not be stable at all. Only its likeliest places were calculated, so a lower one may have been missed. Only the nearest neighbours are listed, so longer bonds may be left out."], "on_the_method": {"known_error": "This sort of defect wasn't checked systematically, but donors' levels deeper than 0.1 eV were 0.4 eV from measured ones on average, and anion vacancies' 0.6 eV; formation energies were 0.5 eV off for Schottky and Frenkel pairs, nearly all in halides, and a like calculation of neutral oxygen vacancies was 0.8 eV off."}}, "run_times": {"this_property": ["Our DFT code, r²SCAN single point, 2 runs (5 atoms): 4 s (54 k-points) and 6 s (256 k-points) on 4 vCPUs (AMD EPYC).", "Our DFT code, r²SCAN single point with band energies, 3 runs (5 atoms): from 4 s (54 k-points, bands at 9 k-points) to 6 s (128 k-points, bands at 4 k-points) on 4 vCPUs, summing to 16 s.", "Our DFT code, HSE06 single point (5 atoms, 54 k-points): 8 s on 16 vCPUs (Intel Xeon).", "Our DFT code, r²SCAN DFPT Γ-point phonons, permittivity and Born charges with their ground state (5 atoms, 5×5×5 k-mesh, 6×6×6 k-mesh for the field's response in a reduced basis, 10×10×10 k-mesh for the sum of the electric susceptibility): 2.3 min on 4 vCPUs (Intel Xeon).", "pydefect, finite-size charge corrections, 16 runs: 2 to 4 s each on 4 vCPUs (AMD EPYC), summing to 38 s.", "Its runs, timed or not, include those on the perfect crystal, and any on an element, but not those behind its hull of competing phases."]}}